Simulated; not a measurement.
{"property": "XPS core-level shifts at a defect", "host": "β-Ga₂O₃", "formula": "Ga2O3", "space_group": "C2/m", "defect": "C on a site of O next to Li on a site of Ga", "symbol": "C_O–Li_Ga(+2)", "charge": 2, "series": ["Core-level shifts of C in β-Ga₂O₃", "Core-level shifts of Li in β-Ga₂O₃", "Core-level shifts of the host's atoms around a guest on a site of O next to Li on a site of Ga in β-Ga₂O₃"], "method": "Every value is calculated by DFT, and not measured, in the plane-wave PAW program VASP 6.6.1. The cell has 170 sites, on a lattice from r²SCAN in our DFT code, with one mean-value k-point, a cutoff of 410 eV, a finer grid for the density than usual and the PAW files C, Ga_d_GW, Li_GW and O. The start is the lowest state of this charge in an earlier search of many sites, shapes and spins, in r²SCAN and HSE06. Its relaxation is in the meta-GGA r²SCAN, as a closed shell. That state's bonds, charges and core levels are used to choose at most three atoms, within 5.5 Å of the defect. On that structure, r²SCAN, the screened hybrid HSE06 and the GGA PBEsol give each one's binding energy as the difference of two total energies (ΔSCF), without and with a whole core hole. Its electron leaves the cell, the valence electrons relax, and the atoms and the other core electrons are held. The hole has no spin, and there is no spin–orbit coupling. Such an energy holds a constant of the PAW file, so only its shift is given, from a reference in the same supercell. Our own code aligns each cell with the perfect one by its far atoms' core levels, and takes out the potential of a charged defect's images, as Kumagai and Oba's point charges (Phys. Rev. B 89, 195205) in the crystal's calculated static permittivity. Bader charges are from critic2, with the smooth valence density summed in the whole density's basins, so they can differ from all-electron ones. The warm-ups start from neutral atoms' density, which in a charged cell draws a harmless warning from VASP's mixer (BRMIX).", "definitions": "A positive shift is to a higher binding energy. It's that between two peaks of one sample, with one Fermi level, in the limit of few defects. A defect that moves the Fermi level also moves all the peaks together, which isn't counted. A charged defect's own potential is counted, with no screening by free carriers or by a nearby defect of the other sign. The initial-state part is from the Kohn–Sham core level in the ground state, and the screening part is the rest, which is negative where the electrons screen the hole better than at the reference. The final state is the one that an SCF with a closed shell reached, and there are no satellites, widths or intensities. Few atoms lie beside a dilute defect, so a shift doesn't show that its peak could be seen. A small v is a vacancy.", "lab_check": "This method missed its lab check, whose mark was a mean miss of 25%. On 36 shifts of a host's atom with one or two known bonds changed, r²SCAN's mean miss was 0.63 eV, or 56% of the measured shifts' mean size (59% in HSE06 and 52% in PBEsol). Of the 34 that were measured at 0.3 eV or more, it gave 33 the right sign and 1 almost no shift, but it gave the smaller shift of Si–H in silicon the wrong sign. All are lines of O, C, Si, Ge or As, so no metal's line was checked, and none was measured at a lone defect in a bulk crystal. They are of the same bond at a surface, at an interface or in a film, where its strain, screening and charge differ. Our shift was too large in 13 of the 14 where our defect was charged (mostly O–H), and too small in 15 of the 22 where it was neutral. On 6 shifts between two forms of a guest, mostly in heavily doped or implanted samples, r²SCAN's mean miss was 2.55 eV (89%), with every sign right. Most of that miss is from two shifts in SiO₂ between forms of opposite charge, which it made about 2.5 times too large.", "known_error": "In our tests in r²SCAN, a cell about twice as large moved 35 shifts at 16 charged defects by a mean 0.02 eV (1.5% of their mean size) and at most 0.08, and 12 shifts at 6 neutral ones by a mean 0.04 eV (6%) and at most 0.15, at a deep defect in silicon. A cutoff of 600 eV with harder PAW files for the light elements moved 20 shifts by a mean 0.01 eV (0.7%). Like atoms' core levels in the perfect cells differ by up to 0.04 eV, and mostly by under 0.01, so a shift of under 0.1 eV means little. Searching 61 defects again, with three times the random moves, found a lower state at 7 of their 183 stable charges (4%).", "lines": [{"line": "C 1s", "atom": "C2", "which": "the defect's own C", "neighbours_in_r²SCAN": "2 O at 1.29 to 1.30 Å, 1 Ga at 2.12 Å and 1 Li at 2.39 Å", "Bader_charge_in_r²SCAN_e": 1.29, "against": "the line of C_i(+4) in the same crystal", "note": "With the hole in the reference the lowest empty level lies only 0.03 eV in r²SCAN above the highest filled one, at this k-point, and the far atoms feel only part of the charge that they do of a hole in the perfect crystal (50% in r²SCAN). So some charge may have fallen towards that hole, or another final state may lie close by, and this shift is less sure.", "shift_eV": {"r²SCAN": -3.12, "HSE06": -3.3}, "no_value": {"PBEsol": "Its reference gave no value. With the core hole, the far atoms feel about half of the usual charge or less, by a rough test of ours. So unless a filled defect level is only polarised, the valence band may have given the defect much of an electron, leaving a hole spread over the cell, whose energy this cell can't give."}, "agreement_between_methods": "The two methods agree on the sign. They span 0.18 eV, or 6% of their mean size.", "parts_in_r²SCAN_eV": {"initial_state": -2.77, "screening": -0.35}, "alignment_and_images_included_in_r²SCAN_eV": -0.7, "reference_sites_in_r²SCAN": [{"neighbours": "3 O at 1.29 to 1.30 Å", "Bader_charge_e": 2.3}]}, {"line": "Li 1s", "atom": "Li3", "which": "the defect's own Li", "neighbours_in_r²SCAN": "4 O at 1.81 to 2.25 Å and 1 C at 2.39 Å", "Bader_charge_in_r²SCAN_e": 0.85, "against": "the line of Li_Ga(-2) in the same crystal", "shift_eV": {"r²SCAN": 2.08, "HSE06": 2.12, "PBEsol": 2.04}, "agreement_between_methods": "The three methods agree on the sign. They span 0.08 eV, or 4% of their mean size.", "parts_in_r²SCAN_eV": {"initial_state": 2.22, "screening": -0.14}, "alignment_and_images_included_in_r²SCAN_eV": 1.19, "reference_sites_in_r²SCAN": [{"neighbours": "6 O at 1.98 to 2.26 Å", "Bader_charge_e": 0.87}]}, {"line": "O 1s", "atom": "O1", "which": "part of the defect itself, on no site of O's own or sharing one", "neighbours_in_r²SCAN": "1 C at 1.30 Å, 1 Ga at 2.01 Å and 1 Li at 2.25 Å", "Bader_charge_in_r²SCAN_e": -1.3, "against": "the mean line of O's sites in the perfect crystal", "shift_eV": {"r²SCAN": 2.34, "HSE06": 2.38, "PBEsol": 2.2}, "agreement_between_methods": "The three methods agree on the sign. They span 0.18 eV, or 8% of their mean size.", "parts_in_r²SCAN_eV": {"initial_state": 2.02, "screening": 0.32}, "alignment_and_images_included_in_r²SCAN_eV": 0.51, "reference_sites_in_r²SCAN": [{"share": 0.33, "neighbours": "4 Ga at 1.87 to 2.08 Å", "Bader_charge_e": -1.31, "shift_from_the_mean_eV": 0.1}, {"share": 0.33, "neighbours": "3 Ga at 1.84 to 1.94 Å", "Bader_charge_e": -1.3, "shift_from_the_mean_eV": 0.12}, {"share": 0.33, "neighbours": "3 Ga at 1.84 to 1.94 Å", "Bader_charge_e": -1.3, "shift_from_the_mean_eV": -0.22}]}], "structure_in_r²SCAN": {"shape": "One O lies between the sites, with 1 C at 1.30 Å, 1 Ga at 2.01 Å, 1 O at 2.19 Å and 1 Li at 2.25 Å. One C lies between the sites, with 2 O at 1.29 to 1.30 Å, 1 Ga at 2.12 Å and 1 Li at 2.39 Å. One Li lies 0.77 Å from a 6-fold site of Ga, with 4 O at 1.81 to 2.25 Å and 1 C at 2.39 Å. A 3-fold site of O is empty, 1.79 Å from the O, 1.47 Å from the C and 2.46 Å from the Li. A 4-fold site of O is empty, 1.19 Å from the O, 2.35 Å from the C and 2.34 Å from the Li. The two empty sites are 2.84 Å apart. Of the host's other atoms, these have drawn apart: Ga–O from 1.94 to 2.74 Å. The empty site of O is of kind 3 of 3, which has 3 Ga at 1.84 to 1.94 Å in the perfect crystal. The empty site of O is of kind 1 of 3, which has 4 Ga at 1.87 to 2.07 Å in the perfect crystal. The site of Ga that holds Li is of kind 2 of 2, which has 6 O at 1.94 to 2.08 Å in the perfect crystal.", "largest_force_eV_per_Å": 0.03, "nearest_and_most_shifted_atoms": {"columns": "atom, x, y and z (Å from the defect's middle), Bader charge (e), and initial-state shift (eV; C 1s, Ga 2p, Li 1s and O 1s) from its own site in the perfect crystal, or for one of the defect's own atoms from its reference", "rows": ["O1 0.703 -0.025 -0.030 -1.30 +2.02", "C2 -0.007 0.284 -1.078 +1.29 -2.77", "Li3 -1.277 0.406 0.942 +0.85 +2.22", "O4 -0.301 1.534 -1.201 -1.25 +2.48", "Ga5 -0.843 -0.932 -2.599 +1.74 +0.98", "O6 -2.724 0.403 -0.148 -1.31 -0.22", "O7 -0.969 2.057 1.782 -1.31 +0.61", "O8 -0.978 -1.244 1.812 -1.31 +0.62", "Ga9 2.609 0.376 -0.528 +1.90 +1.08", "Ga10 -0.913 -2.782 0.599 +1.95 +1.05", "Ga11 0.818 2.105 2.550 +1.96 +0.94", "Ga12 0.820 -1.264 2.554 +1.96 +0.97", "O13 2.023 0.427 -2.241 -1.27 +0.69", "O14 0.552 0.423 3.464 -1.28 +1.14", "O15 -3.267 0.421 2.654 -1.30 +0.68", "Ga16 -1.048 1.945 -2.934 +1.91 +0.92", "Ga17 -0.888 3.575 0.526 +1.97 +0.98"]}, "references": {"C_i(+4)": "One C lies between the sites, with 3 O at 1.29 to 1.30 Å. Of the host's other atoms, these have drawn apart: Ga–O from 1.94 to 2.81 Å and Ga–O from 1.94 to 2.80 Å.", "Li_Ga(-2)": "One Li lies on a 6-fold site of Ga, with 6 O at 1.98 to 2.26 Å. The site of Ga that holds Li is of kind 2 of 2, which has 6 O at 1.94 to 2.07 Å in the perfect crystal."}, "primitive_cell_Å": ["0.0000 3.0398 0.0000", "-1.3888 0.0000 5.6410", "6.1283 -1.5199 0.0022"], "supercell_matrix": [[-2, -2, -1], [-4, 1, 0], [1, -1, -2]], "nearest_image_Å": 12.6}, "run_times": ["r²SCAN relaxation in VASP, with core levels and a triplet's single point, 3 runs (170 to 171 atoms): 1,922 to 2,735 s each on 16 vCPUs (AMD EPYC).", "r²SCAN relaxation of the perfect cell in VASP, with core levels (170 atoms): 1,010 s on 16 vCPUs (AMD EPYC).", "r²SCAN single point in VASP, and its Bader charges in critic2, 4 runs (170 to 171 atoms): 614 to 1,116 s each on 16 vCPUs (AMD EPYC).", "r²SCAN single points without a core hole and with each, in VASP, from a semilocal warm-up, 4 runs (170 to 171 atoms): 1,291 to 2,211 s each on 16 vCPUs (AMD EPYC).", "HSE06 single point without a core hole, in VASP, from a semilocal warm-up, 4 runs (170 to 171 atoms): 1,818 to 3,459 s each on 16 vCPUs (AMD EPYC, Intel Xeon).", "HSE06 single point with a core hole, in VASP, from a semilocal warm-up, 8 runs (170 to 171 atoms): 2,409 to 4,410 s each on 16 vCPUs (AMD EPYC, Intel Xeon).", "PBEsol single points without a core hole and with each, in VASP, from a semilocal warm-up, 4 runs (170 to 171 atoms): 421 to 783 s each on 16 vCPUs (AMD EPYC, Intel Xeon).", "PBEsol single point without a core hole, in VASP, from a semilocal warm-up (170 atoms): 371 s on 16 vCPUs (AMD EPYC)."]}